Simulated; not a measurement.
{"formula": "Sc5ZrIr6", "space_group": "Immm", "property": "orbital make-up of the electronic states", "method": {"name": "r²SCAN, with Löwdin's projections of the states", "program": "our DFT code", "known_error": "In our tests on 61 crystals, our DFT code and VASP agreed within 0.05 eV on a centre and 1 point on a share nine times in ten, but another choice of orbitals often changes a share by 10 to 60% of itself, and typically moves a centre by 0.1 eV, or by 0.3 for an early metal's d and 0.7 for a metal's p."}, "notes": ["Our DFT code projects the states on free atoms' orbitals, made orthogonal by Löwdin's method, and our own script averages over energy, so counts and shares are approximate.", "A shell's centre is the mean energy of the middle 80% of its filled states, over all its element's atoms, and its marks are the means around their 10% and 90% points. Its count includes its share of the bonds, so a formally empty shell has one too.", "Energies are from the Fermi level, and states are counted down to −12 eV, or −17 for Sc 3d and Zr 4d. A shell may have gaps between its marks, so its centre is a mean and needn't be a level. Weight in a distant band can pull a mark far out, and the centre too.", "Densities of states are of both spins, and are converged to about 5%, except beside narrow peaks and in dips. Those at the Fermi level are averaged over about 0.1 eV, so beside a steep edge they take in its tail.", "The rest of the states lies in shells that aren't named, such as most elements' outer s, or in no orbital, as between the atoms. Most metals' empty p shells aren't projected on, so their neighbours' counts and shares take in part of that weight.", "The d shell of Sc is wide enough to take in part of the neighbours' states, so its weight in the filled states and at the Fermi level can be too high.", "These states are calculated without spin–orbit coupling, which would split Ir 5d."], "structure": {"cell": {"a": 4.61, "b": 6.345, "c": 13.83}, "sites": [["Sc", "2a", 0, 0, 0], ["Sc", "4i", 0, 0, 0.3311], ["Sc", "4j", 0.5, 0, 0.1668], ["Zr", "2d", 0.5, 0, 0.5], ["Ir", "4h", 0, 0.2485, 0.5], ["Ir", "8l", 0, 0.2508, 0.1657]], "relaxed_in": "r²SCAN", "starting_structure": "a calculated one from the Alexandria database"}, "values": {"filled_shells": {"Sc 3d": {"electrons_per_atom": 1.8, "centre_eV": -3.23, "lower_mark_eV": -5.2, "upper_mark_eV": -1.2}, "Zr 4d": {"electrons_per_atom": 3.0, "centre_eV": -3.73, "lower_mark_eV": -5.4, "upper_mark_eV": -1.4}, "Ir 5d": {"electrons_per_atom": 8.1, "centre_eV": -3.33, "lower_mark_eV": -4.8, "upper_mark_eV": -1.9}}, "states_at_the_fermi_level_per_eV_per_atom": 0.53, "mean_states_per_eV_per_atom_in_ranges_from_the_fermi_level": {"−1.5 to 0 eV": 0.3, "−0.3 to 0 eV": 0.33, "0 to 0.3 eV": 0.58, "0 to 1.5 eV": 0.82}, "shares_at_the_fermi_level_percent": {"Ir 5d": 60, "Sc 3d": 17, "Zr 4d": 6, "the rest": 17}, "states_at_the_fermi_level_per_eV_per_atom_of_its_element": {"Sc 3d": 0.22, "Zr 4d": 0.35, "Ir 5d": 0.64}}, "ground_state": {"method": "r²SCAN", "program": "our DFT code", "energy_above_hull_meV_per_atom": 16, "magnetic_order": "none"}, "notes_on_the_results": {"notes": ["Within 1.5 eV of the Fermi level the density of states, per eV and atom and averaged over about 0.1 eV, is highest (1.31) at the upper end of that range. Within 1.5 eV of the Fermi level it is lowest (0.12) at −0.40 eV.", "The remaining notes are on the crystal's structure and ground state.", "Another structure of this formula, one from Alexandria in space group Immm too, with much the same sites, lies 7 meV per atom below the crystal."]}, "run_times": {"this_property": ["Our DFT code, r²SCAN single point with density of states (12 atoms, 8×8×8 k-mesh, 15×15×15 k-mesh for the density of states): 56 s on 16 vCPUs (AMD EPYC)."]}}